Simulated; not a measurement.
{"formula": "Mg2Ni3Si", "space_group": "R-3m", "property": "Bader charges", "method": {"name": "r²SCAN, with Bader's analysis of the density", "program": "our DFT code", "known_error": "In our tests on over 100 crystals, our DFT code's and VASP's mean charges of an element differed by 0.01 e in the median, and by about 0.3 e at most, in perchlorates, where our DFT code's match a calculation with all the electrons."}, "notes": ["A Bader charge is not an oxidation state: in a salt it's usually smaller, and in an alloy it also counts how the atoms share the space.", "Our own script averages the atoms' charges, and gives any maximum of the density on a bond between two like atoms of a non-metal or metalloid to those atoms.", "Electrons between the atoms, as in an electride, count as an atom's unless the density has a maximum there."], "structure": {"cell": {"a": 4.947, "c": 10.98}, "sites": [["Mg", "6c", 0, 0, 0.3747], ["Ni", "9d", 0.5, 0, 0.5], ["Si", "3a", 0, 0, 0]], "relaxed_in": "r²SCAN", "starting_structure": "a calculated one from the Materials Project"}, "values": {"mean_charges_e": {"Mg": 1.59, "Ni": -0.95, "Si": -0.34}, "mean_basin_volumes_Å3": {"Mg": 5.5, "Ni": 16.8, "Si": 16.2}}, "ground_state": {"method": "r²SCAN", "program": "our DFT code", "energy_above_hull_meV_per_atom": 0, "magnetic_order": "none"}, "run_times": {"this_property": ["Our DFT code, r²SCAN single point with Bader charges (6 atoms, 11×11×11 k-mesh): 11 s on 4 vCPUs (AMD EPYC)."]}}